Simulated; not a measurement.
{"material": "amorphous SiO₂/largely crystalline HfO₂ with an oxide layer of 75% Sn and 25% Tm", "family": "dipole layers between amorphous silica and largely crystalline hafnia", "design": {"dopant": "Sn", "codopant": "Tm", "share": 25}, "added_cations_1e14_per_cm2": {"Sn": 5.44, "Tm": 1.81}, "method": "Learned potentials made this structure. NEP89 quenched the two films, and PET-MAD relaxed them, and then, with every mass set to 25 u, melted the middle of the stack at 5000 K, held it at 3200 K for 4.5 ps, cooled it to 1400 K in 9 ps and then to 100 K, and relaxed it. r²SCAN in our DFT code at 500 eV (PAW, Γ point, dipole correction) then relaxed it for up to 12 steps, towards 0.12 eV/Å. Atoms tagged 0 stayed where the potentials put them, and those tagged 2 moved as one body. The undoped stacks' and crystalline oxides' values were calculated beforehand in our DFT code, with the same PAW files. A threshold shift is the vacuum step of a blank, which is the same stack with a layer of HfO₂, less this stack's. The learned potential is poor for open 4f shells, so it melted Lu in place of Tm, and only the DFT relaxation tells the two apart. There Tm is trivalent, with its 4f electrons held in the core, so their levels are left out of the gap.", "check_against_measurements": "This method missed its check: for six elements, differences between mean shifts were 0.32 V off, where 0.25 was allowed and predicting no change gives 0.44. That supports a large change's direction, and not its size. The other quantities are unchecked. No measured shift was compared for Sn. No measured shift was compared for Tm.", "limits": "There is no silicon channel, gate metal or fixed charge, and the layer was put at the interface by hand. The potentials have no explicit long-range electrostatics. PET-MAD's energies favour large dipoles more than r²SCAN's do, so it probably exaggerates differences between layers. The slab's free faces can set its gap. The melt's height is fixed by an assumed volume for each oxide, which the added thickness mostly repeats.", "note": "This is one small glass. Its step scatters from glass to glass by 0.6 to 1.2 V, depending on the layer, so only the mean of many is a prediction. A state's shares are as our DFT code divides it among the atoms, and another division would give other shares.", "caution": "Some of these results are doubtful; see the notes after them.", "zero_of_the_shifts": "The blank only adds HfO₂ to HfO₂, which should shift nothing, yet its vacuum step lies 0.26 ± 0.05 V from that of the stack with no layer, for an unknown cause. So the zero of these shifts is unsure by about that much, and those from the blank were mostly more negative than the measured ones. This layer's mean shift is negative from the blank and positive from the stack with no layer, so the calculation doesn't show which way it moves a threshold.", "threshold_shift_of_all_cells_V": {"mean": -0.07, "standard_error": 0.075, "cells": 117, "mean_from_the_stack_with_no_layer": 0.19}, "r2SCAN": {"vacuum_step_hafnia_less_silica_eV": 0.112, "slab_gap_eV": 1.035, "highest_filled_state_shares": {"Si": 0.0, "O": 0.95, "Hf": 0.04, "Sn": 0.0, "Tm": 0.0}, "lowest_empty_state_shares": {"Si": 0.02, "O": 0.54, "Hf": 0.03, "Sn": 0.41, "Tm": 0.0}, "threshold_shift_V": -0.508, "largest_force_left_eV_per_angstrom": 0.839, "dopants": {"Sn": {"effective_coordination_number": 4.82, "oxygen_bond_angstrom": 2.025, "share_of_its_oxygens_on_Si": 0.48, "share_of_its_oxygens_on_Hf": 0.63}, "Tm": {"effective_coordination_number": 5.58, "oxygen_bond_angstrom": 2.219, "share_of_its_oxygens_on_Si": 0.25, "share_of_its_oxygens_on_Hf": 0.83}}, "Si_O_Si_bridges": 40, "oxygens_on_one_Si": 16, "O_O_bonds": 0}, "structure_from_the_learned_potentials": {"cell_angstrom": [10.5, 10.5, 30.0], "elements": "Si O O Si Si Si Si O O Si Si O Si O O O O O O Si O O Si O O O O Si O Si O Si O O O O O O Si O O O Si O Si O Si Si O Si O Si Si O O Si O O O O O O O Si O Si O O O O O O O O O O Hf O O O O O O Hf Hf O Hf Hf Hf Hf O Hf O O Hf Hf Hf O O O O O O Hf Hf O O O O O O O Hf O O Hf O O O O O Hf O Hf O O O O O O O Hf O Hf O Hf Hf O O O Hf O Hf Hf O Sn O O O Sn Sn O O Sn O O O O Sn Tm Sn O O O Tm O O", "tags": "11100111110010101000110110011010100010101011100001110010100110110111010111121121121111111211121121112122112111212211122121112212122112112111221111111111111111111111111", "positions_angstrom": [[3.144, 2.177, 14.668], [4.824, 5.084, 10.341], [0.385, 7.393, 12.633], [3.596, 3.694, 6.476], [5.059, 10.08, 8.295], [9.335, 3.398, 11.639], [5.352, 5.711, 11.778], [8.101, 0.274, 11.875], [6.91, 0.36, 15.608], [0.686, 8.781, 13.432], [6.963, 6.134, 8.063], [6.933, 4.547, 8.353], [9.33, 9.938, 11.144], [4.485, 0.013, 5.085], [8.195, 3.491, 12.802], [4.47, 0.942, 7.599], [3.225, 2.217, 13.054], [0.477, 1.61, 7.742], [4.698, 9.013, 7.148], [1.615, 8.083, 6.934], [2.18, 5.717, 13.932], [10.334, 5.878, 9.175], [4.222, 6.594, 6.428], [10.476, 4.513, 11.373], [8.414, 3.608, 10.337], [10.227, 4.294, 7.085], [6.672, 10.283, 8.462], [4.234, 9.327, 10.934], [4.103, 0.192, 11.79], [5.058, 1.201, 6.082], [10.18, 2.05, 11.935], [3.952, 9.093, 5.684], [9.898, 10.419, 9.646], [4.401, 7.62, 5.148], [2.312, 8.982, 5.725], [0.42, 6.954, 6.862], [0.296, 3.714, 14.173], [8.428, 6.353, 7.36], [4.526, 3.626, 9.604], [5.656, 6.439, 7.171], [3.059, 8.287, 11.099], [4.059, 3.789, 8.023], [4.263, 1.777, 11.923], [3.717, 2.656, 10.644], [7.33, 3.282, 9.237], [4.502, 2.638, 5.631], [7.608, 0.792, 7.563], [0.862, 3.185, 7.56], [8.03, 2.126, 8.434], [7.057, 7.853, 10.682], [5.616, 9.304, 13.548], [0.835, 4.931, 10.048], [9.959, 5.845, 7.601], [2.048, 3.235, 6.459], [0.059, 9.873, 12.305], [10.395, 0.1, 7.996], [6.943, 7.244, 9.203], [1.39, 3.783, 8.986], [3.802, 5.15, 5.827], [4.028, 9.873, 9.447], [2.363, 8.621, 13.601], [8.996, 0.065, 7.134], [3.222, 3.826, 18.062], [6.626, 3.26, 13.187], [0.916, 9.347, 7.735], [0.975, 5.045, 14.765], [5.904, 2.748, 9.707], [8.528, 8.488, 10.92], [6.688, 1.162, 6.247], [2.128, 5.658, 10.624], [2.917, 7.122, 7.343], [6.669, 3.156, 14.761], [1.283, 3.697, 20.301], [8.957, 6.15, 18.85], [1.335, 6.108, 18.562], [6.76, 0.21, 24.915], [7.7, 4.714, 17.919], [1.646, 1.644, 17.993], [8.69, 5.987, 23.275], [8.994, 7.485, 21.076], [1.285, 0.64, 20.816], [9.954, 3.946, 22.534], [5.664, 4.148, 17.144], [8.123, 1.304, 18.925], [10.277, 6.146, 17.219], [8.101, 5.886, 16.394], [4.93, 3.353, 19.048], [5.372, 6.458, 20.246], [0.232, 2.321, 21.578], [5.288, 5.787, 23.784], [3.89, 10.321, 21.059], [5.584, 2.26, 22.031], [4.099, 6.808, 18.267], [3.601, 9.378, 23.743], [4.251, 8.226, 14.303], [10.383, 6.03, 21.872], [7.627, 7.565, 22.569], [4.04, 2.495, 20.72], [5.038, 6.825, 15.567], [9.84, 4.144, 17.735], [6.672, 4.788, 24.759], [3.431, 3.642, 15.169], [0.392, 7.488, 23.039], [5.52, 9.829, 23.724], [2.41, 7.604, 19.381], [6.31, 8.323, 21.024], [7.434, 2.653, 22.825], [6.596, 7.086, 18.746], [9.685, 9.647, 19.924], [6.248, 6.0, 22.034], [2.012, 2.45, 22.66], [3.623, 7.444, 21.158], [2.764, 0.522, 22.487], [6.086, 7.857, 23.895], [9.103, 0.786, 14.575], [5.653, 10.062, 20.224], [4.081, 9.109, 16.063], [6.406, 0.242, 22.107], [4.646, 4.074, 22.761], [7.343, 9.998, 19.107], [3.534, 6.518, 24.287], [2.929, 4.054, 21.638], [5.713, 4.486, 12.733], [9.058, 9.594, 16.021], [8.569, 9.244, 23.186], [9.913, 0.778, 22.63], [0.981, 7.766, 20.734], [8.925, 2.374, 24.864], [8.202, 8.637, 14.368], [1.861, 5.613, 22.252], [4.481, 1.264, 23.311], [8.436, 8.148, 18.891], [4.709, 9.383, 18.561], [8.202, 0.902, 23.745], [4.966, 1.569, 17.922], [10.266, 9.244, 21.861], [8.326, 4.029, 23.96], [6.43, 1.79, 20.123], [3.998, 4.97, 20.202], [6.473, 4.607, 19.603], [2.484, 7.646, 23.042], [1.479, 9.577, 22.791], [5.503, 8.036, 17.229], [1.264, 3.639, 18.289], [4.307, 6.63, 12.625], [8.247, 6.415, 14.346], [4.243, 1.244, 15.428], [9.51, 0.417, 17.566], [9.891, 8.17, 17.419], [0.114, 1.762, 13.845], [5.997, 2.085, 16.244], [1.465, 4.918, 16.353], [5.801, 8.843, 10.917], [0.571, 0.244, 18.952], [6.74, 6.549, 11.613], [1.949, 9.359, 18.421], [9.722, 1.998, 19.825], [5.839, 1.967, 12.502], [7.309, 10.329, 13.672], [3.826, 5.166, 16.47], [2.261, 6.807, 12.202], [1.713, 1.392, 14.939], [7.58, 2.612, 17.557], [10.288, 6.16, 15.091], [3.41, 0.195, 17.316], [0.233, 9.158, 14.924], [7.464, 8.628, 17.007]]}, "structure_after_r2SCAN": {"cell_angstrom": [10.5, 10.5, 30.0], "elements": "Si O O Si Si Si Si O O Si Si O Si O O O O O O Si O O Si O O O O Si O Si O Si O O O O O O Si O O O Si O Si O Si Si O Si O Si Si O O Si O O O O O O O Si O Si O O O O O O O O O O Hf O O O O O O Hf Hf O Hf Hf Hf Hf O Hf O O Hf Hf Hf O O O O O O Hf Hf O O O O O O O Hf O O Hf O O O O O Hf O Hf O O O O O O O Hf O Hf O Hf Hf O O O Hf O Hf Hf O Sn O O O Sn Sn O O Sn O O O O Sn Tm Sn O O O Tm O O", "tags": "11100111110010101000110110011010100010101011100001110010100110110111010111121121121111111211121121112122112111212211122121112212122112112111221111111111111111111111111", "positions_angstrom": [[2.945, 1.967, 14.545], [4.956, 4.948, 10.53], [0.271, 7.394, 12.433], [3.596, 3.694, 6.476], [5.059, 10.08, 8.295], [9.242, 3.527, 11.668], [5.35, 5.637, 11.962], [7.975, 0.108, 11.838], [6.782, -0.029, 15.606], [0.523, 8.655, 13.416], [6.963, 6.134, 8.063], [6.933, 4.547, 8.353], [9.273, 9.876, 11.118], [4.485, 0.013, 5.085], [8.15, 3.988, 12.869], [4.47, 0.942, 7.599], [3.33, 2.232, 13.002], [0.477, 1.61, 7.742], [4.698, 9.013, 7.148], [1.615, 8.083, 6.934], [1.936, 5.418, 13.538], [10.282, 5.859, 9.182], [4.222, 6.594, 6.428], [10.492, 4.483, 11.349], [8.25, 3.672, 10.418], [10.227, 4.294, 7.085], [6.672, 10.283, 8.462], [4.347, 9.343, 11.003], [4.379, 0.296, 11.685], [5.058, 1.201, 6.082], [9.79, 2.049, 11.954], [3.952, 9.093, 5.684], [9.876, 10.385, 9.657], [4.401, 7.62, 5.148], [2.312, 8.982, 5.725], [0.42, 6.954, 6.862], [0.106, 3.431, 14.181], [8.428, 6.353, 7.36], [4.531, 3.606, 9.581], [5.656, 6.439, 7.171], [3.111, 8.44, 11.376], [4.059, 3.789, 8.023], [4.322, 1.874, 11.818], [3.643, 2.673, 10.561], [7.292, 3.269, 9.223], [4.502, 2.638, 5.631], [7.608, 0.792, 7.563], [0.862, 3.185, 7.56], [8.03, 2.126, 8.434], [7.108, 7.73, 10.783], [5.425, 9.25, 13.489], [0.832, 4.935, 10.012], [9.959, 5.845, 7.601], [2.048, 3.235, 6.459], [-0.027, 9.903, 12.361], [10.395, 0.1, 7.996], [6.922, 7.046, 9.36], [1.39, 3.783, 8.986], [3.802, 5.15, 5.827], [4.1, 9.72, 9.469], [2.146, 8.405, 13.734], [8.996, 0.065, 7.134], [2.96, 3.599, 17.962], [6.632, 3.311, 13.222], [0.916, 9.347, 7.735], [0.832, 4.824, 14.528], [5.861, 2.678, 9.586], [8.58, 8.368, 10.92], [6.688, 1.162, 6.247], [2.121, 5.748, 10.48], [2.917, 7.122, 7.343], [6.79, 2.599, 14.602], [1.088, 3.351, 20.257], [8.589, 5.842, 18.407], [1.078, 5.775, 18.509], [6.58, -0.157, 24.85], [7.468, 4.344, 17.54], [1.416, 1.331, 17.942], [8.51, 5.62, 23.21], [8.776, 6.997, 20.927], [1.094, 0.289, 20.747], [9.774, 3.579, 22.469], [5.435, 3.737, 16.845], [7.913, 0.982, 18.881], [10.205, 5.935, 17.112], [7.575, 5.377, 15.805], [4.683, 3.083, 18.933], [5.169, 6.148, 20.207], [0.039, 1.954, 21.543], [5.107, 5.42, 23.72], [3.738, 10.038, 20.984], [5.403, 1.893, 21.97], [3.854, 6.495, 18.124], [3.42, 9.011, 23.678], [4.09, 8.126, 14.282], [10.187, 5.638, 21.865], [7.446, 7.198, 22.504], [3.892, 2.186, 20.602], [4.776, 6.658, 15.478], [9.738, 3.916, 17.434], [6.492, 4.421, 24.694], [2.826, 3.383, 15.187], [0.212, 7.121, 22.974], [5.34, 9.462, 23.66], [2.216, 7.298, 19.324], [6.134, 8.001, 21.018], [7.254, 2.286, 22.76], [6.329, 6.931, 18.741], [9.434, 9.335, 19.897], [6.05, 5.629, 21.938], [1.832, 2.083, 22.595], [3.439, 7.133, 21.056], [2.584, 0.155, 22.423], [5.905, 7.49, 23.83], [8.914, 0.482, 14.515], [5.502, 9.713, 20.182], [3.972, 8.995, 16.027], [6.225, -0.125, 22.043], [4.466, 3.707, 22.697], [7.128, 9.661, 18.928], [3.353, 6.151, 24.222], [2.762, 3.693, 21.6], [5.721, 4.634, 13.18], [8.802, 9.323, 16.043], [8.388, 8.877, 23.121], [9.732, 0.411, 22.565], [0.781, 7.426, 20.655], [8.744, 2.007, 24.8], [7.976, 8.215, 14.115], [1.68, 5.246, 22.188], [4.3, 0.897, 23.246], [8.206, 7.819, 18.85], [4.456, 9.085, 18.546], [8.022, 0.536, 23.681], [4.826, 1.283, 17.864], [10.089, 8.894, 21.821], [8.146, 3.662, 23.895], [6.311, 1.445, 20.076], [3.821, 4.649, 20.154], [6.259, 4.34, 19.231], [2.303, 7.279, 22.978], [1.298, 9.21, 22.726], [5.268, 7.784, 17.2], [1.033, 3.305, 18.286], [4.222, 6.563, 12.617], [8.115, 6.238, 14.144], [4.064, 1.106, 15.352], [9.328, 0.096, 17.499], [9.701, 7.906, 17.38], [-0.096, 1.487, 13.732], [5.849, 1.742, 16.144], [1.342, 5.135, 16.055], [5.858, 8.701, 10.996], [0.346, -0.093, 18.914], [6.836, 6.481, 11.897], [1.742, 9.046, 18.387], [9.542, 1.69, 19.736], [5.882, 2.304, 12.222], [7.186, 10.117, 13.617], [3.591, 4.938, 16.351], [2.178, 6.798, 12.121], [1.612, 0.995, 14.544], [7.449, 2.265, 17.437], [9.986, 5.885, 14.759], [3.219, -0.045, 17.352], [-0.088, 8.851, 14.873], [7.286, 8.179, 16.83]]}, "notes_on_the_results": {"known_limit": "Where our DFT code holds a lanthanide's 4f shell in the core, it uses pslibrary's PAW files with an added f projector. That projector was set by agreement with VASP, so a repeat in VASP isn't wholly independent. "}, "run_times": ["melt and quench of 2 cells with the learned potential PET-MAD, 64 runs (167 atoms): 2,134 to 5,450 s each on 4 vCPUs (AMD EPYC, Intel Xeon).", "r²SCAN relaxation in our DFT code, 127 runs (167 atoms): 148 to 1,973 s each on 16 vCPUs (AMD EPYC, Intel Xeon).", "HSE06 single point in our DFT code, 4 runs (167 atoms): 492 to 807 s each on 16 vCPUs (AMD EPYC)."]}